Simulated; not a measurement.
{"formula": "In4SnS8", "space_group": "R3m", "property": "large polarons", "method": {"name": "r²SCAN, by Fröhlich's model and Feynman's solution of it, from the band masses, the Born charges and the vibrations at Γ", "program": "dft", "known_error": "In our tests on six simple semiconductors and halides, the electrons' coupling lay within 20% of the value that follows from measurements in five (listed by Devreese, arXiv:cond-mat/0004497) and was half of it in CuCl (whose measured phonon we took from memory), and holes, edges of d or f bands and compounds of Pb, Bi or Po weren't tested."}, "notes": ["Spin–orbit coupling is left out. Where an edge is made of the levels of In or Sn, other than s levels, it can change that carrier's mass severalfold, and the other values change with the mass.", "Masses are in electron masses, at the polar phonons' energy from each band edge, and α is the Fröhlich coupling. The model leaves out short-range forces, which can trap a carrier whatever its α.", "Here k is in the reciprocal vectors of the cell that is given."], "caution": "Some of these results are doubtful; see the notes after them.", "values": {"electron_frohlich_coupling": 0.581, "electron_polaron_binding_meV": 21, "electron_polaron_mass_m_e": 0.18, "hole_frohlich_coupling": null, "hole_polaron_binding_meV": null, "hole_polaron_mass_m_e": null, "mean_longitudinal_polar_phonon_meV": 36}, "structure": {"cell": {"a": 7.594, "c": 18.581}, "sites": [["In", "3a", 0, 0, 0], ["In", "9b", 0.1541, 0.8459, 0.4657], ["Sn", "3a", 0, 0, 0.6203], ["S", "3a", 0, 0, 0.3831], ["S", "3a", 0, 0, 0.8668], ["S", "9b", 0.1543, 0.8457, 0.7147], ["S", "9b", 0.1715, 0.8285, 0.2159]], "relaxed_in": "r²SCAN", "starting_structure": "a calculated one from the Materials Project"}, "ground_state": {"method": "r²SCAN", "program": "dft", "energy_above_hull_meV_per_atom": 19, "magnetic_order": "none"}, "notes_on_the_results": {"notes": ["ε∞ is 6.51 and ε₀ is 12.7, and 1/ε∞ − 1/ε₀, as a mean over directions, is 0.0747. The longitudinal polar modes that screen most lie between 32 and 41 meV.", "Electrons, at Γ: the conductivity mass is 0.16, and α uses ⟨√m⟩² = 0.16. Summed over the polar modes, α is 0.58, and with a mean phonon of 36 meV the length √(ħ/2mω) is 26.0 Å. The polaron is bound by 21.0 meV, and its mass is 0.18.", "Holes, at a point near k = (0.2, 0, 0.2): the conductivity mass is 2.4, and α uses ⟨√m⟩² = 4.1. Summed over the polar modes, α is 2.96, and with a mean phonon of 36 meV the length √(ħ/2mω) is 5.1 Å. The polaron is bound by 111 meV, and its mass is 7.5. With the band's anisotropy, the coupling adds to the polaron's mass, to first order, as α = 5.24 would in a round band. By direction and band, the masses run from about 0.58 to 27 or more, so one mass stands for them only roughly. So heavy a carrier, with so short a length, may really be a small polaron, which this model doesn't describe. The conductivity mass and the polaron's mass are unsure, since they depend on how the band is interpolated and averaged between the calculated directions. The band is no ellipsoid, and by a rough estimate its warping could change the polaron's mass by over a fifth. Another valley at a point near k = (0.29, 0, 1.18), 0.06 eV further from the gap, is left out. None of these numbers for the holes counts as a value, since in some directions their band turns back short of the energy at which its mass is fitted, so that the fitted masses jump from one direction to the next.", "Each band within 0.12 eV of an edge is calculated out to 0.4 Å⁻¹ from it, and interpolated smoothly between the calculated directions. The conductivity mass is from the carriers' mean squared speed in those bands, by Boltzmann's weights. Their kT is set to two fifths of the phonons' energy, so that a parabolic band's current would be carried at that energy.", "For the coupling and the range of masses, a band is taken as a parabola in each direction, which understates α and the polaron's mass where it flattens further out. Where it doesn't reach the phonons' energy, the parabola is fitted where it comes nearest to that, and is rough. In the coupling, a split-off band counts by its Boltzmann factor at 300 K, or is left out if it's over 0.04 eV away and flat in some direction. A polaron's mass is the conductivity mass times the factor that Feynman's whole solution gives for the ellipsoid that best fits its band.", "With so narrow a calculated gap, ε∞ and a light band's mass can be far off, and the polarons' values with them.", "The remaining notes are on the crystal's structure and ground state.", "At its size, the gap in r²SCAN is typically 20 to 40% too narrow, by our tests, and can be under half the real one."]}, "run_times": {"this_property": ["r²SCAN DFPT Γ-point phonons, permittivity and Born charges with their ground state (13 atoms, 5×5×5 k-mesh, further k-points of its own for the field's response): 1.8 min on 16 vCPUs (AMD EPYC).", "r²SCAN single point with band energies, 2 runs (13 atoms, 4×4×4 k-mesh): 12 s (bands at 56 k-points) and 20 s (bands at 203 k-points) on 16 vCPUs (AMD EPYC).", "r²SCAN single point with band energies, 3 runs (13 atoms, 4×4×4 k-mesh, bands at 11 k-points): 13 s each on 4 vCPUs (AMD EPYC), summing to 39 s.", "Together these used 40 vCPU-minutes."]}}